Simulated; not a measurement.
{"formula": "Ag2CdGeTe4", "space_group": "I-42m", "property": "Pockels effect", "method": {"name": "r²SCAN perturbation theory for χ⁽²⁾, the Raman tensors and the Born charges, and r²SCAN+rVV10 finite displacements for the vibrations at Γ, in a clamped cell at 0 K and at low optical frequency", "program": "The DFT code, with our own scripts for combining those by Veithen, Gonze and Ghosez's formula", "known_error": "The error of these figures isn't known, since our tests against measurement counted no such run."}, "notes": ["The remaining notes are on the crystal's structure and ground state.", "r²SCAN+rVV10 puts Cu's and Ag's filled d levels too high, so such a compound's gap is typically 0.6 to 1.1 eV too narrow, and can close."], "caution": "Some of these results are doubtful; see the notes after them.", "structure": {"cell": {"a": 6.323, "c": 12.663}, "sites": [["Ag", "4d", 0, 0.5, 0.25], ["Cd", "2a", 0, 0, 0], ["Ge", "2b", 0, 0, 0.5], ["Te", "8i", 0.2335, 0.2335, 0.3756]], "relaxed_in": "r²SCAN+rVV10", "starting_structure": "a calculated one from the Open Quantum Materials Database"}, "values": {"largest_r_pm_per_V": null, "largest_n3r_pm_per_V": null, "largest_n3r_over_the_permittivity_along_the_field_pm_per_V": null}, "ground_state": {"method": "r²SCAN+rVV10", "program": "dft", "energy_above_hull_meV_per_atom": 12, "magnetic_order": "none"}, "notes_on_the_results": {"notes": ["This run failed a check, so its figures are only in these notes, as calculated, and aren't given as values. In r²SCAN+rVV10 the gap is only 0.10 eV, under our limit of 0.3 eV, below which a response of third order may be far off. In r²SCAN+rVV10 the least direct gap is only 0.10 eV, under our limit of 0.7 eV, below which a response of third order depends strongly on the gap, and may not be converged. In r²SCAN+rVV10 the gap is only 0.10 eV, just under our limit of 0.1 eV, below which the response to a field may not be converged.", "The electrons' response keeps r²SCAN's own gap, which is about 0.1 eV on its k-mesh, though a mesh can miss the band edges. The cell is clamped, as above its acoustic resonances, so the part that a piezoelectric strain adds is left out.", "r in pm/V, with its electrons' and its ions' parts in brackets, and x, y and z along a, b and c: r₆₃ = +24.0 (+22.6, +1.38), r₄₁ = +22.7 (+22.7, −0.09), and symmetry gives the rest.", "The largest coefficient for any polarisation of the light and direction of the field is 26.7 pm/V, for light polarised at θ = 56° from z and φ = 45° from x, and a field at θ = 51° from z and φ = 45° from x. The clamped permittivity along that field is 16.0.", "Of that coefficient, taken as positive, the electrons give +26.2 pm/V and the ions +0.53. The ions' largest parts come from the vibrations at 207 cm⁻¹ (−1.02 pm/V, with its kinetic energy 72% on Ge and 28% on Te), 20 cm⁻¹ (+0.71 pm/V, with 42% on Te, 30% on Ag and 24% on Cd) and 138 cm⁻¹ (+0.62 pm/V, with 58% on Te, 27% on Ag and 13% on Cd).", "The electrons' refractive index n at low frequency is 3.680 for light polarised across c and 3.668 along it. A field E changes the refractive index n by −n³rE/2.", "The product n³r reaches 1327 pm/V, for about the same light and field as r.", "The ratio of n³r to the clamped permittivity along the field reaches 84.1 pm/V, for light polarised at θ = 62° from z and φ = 45° from x, and a field at θ = 39° from z and φ = 45° from x. There n is 3.677, the clamped permittivity is 15.6, and r is 26.4 pm/V, of which the electrons give +25.6 pm/V and the ions +0.78. The ions' largest parts come from the vibrations at 207 cm⁻¹ (−0.75 pm/V, with its kinetic energy 72% on Ge and 28% on Te) and 20 cm⁻¹ (+0.52 pm/V, with 42% on Te, 30% on Ag and 24% on Cd).", "Spin–orbit coupling, which this response leaves out, closes the crystal's calculated gap, and if it closes the real one these values don't hold."]}, "run_times": {"this_property": ["r²SCAN DFPT Raman tensors and χ⁽²⁾ with their ground state (8 atoms, 4×4×4 k-mesh, 8×8×8 k-mesh for the density and further k-points of its own for the field's response): 42 min on 16 vCPUs (AMD EPYC).", "r²SCAN+rVV10 finite-difference Γ-point phonons with their ground state (8 atoms, 147 k-points): 72 s on 16 vCPUs (AMD EPYC).", "r²SCAN DFPT permittivity and Born charges with their ground state (8 atoms, 147 k-points, 8×8×8 k-mesh for the density and further k-points of its own for the field's response): 2.2 min on 16 vCPUs (AMD EPYC).", "Together these used 12 vCPU-hours."]}}